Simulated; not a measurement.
{"title": "HF breaking the Si–O back bond of (*NH)₂(*O)SiF, with a second HF as the proton's relay, on amorphous Si₂N₂O with 1.7 NH₂, 3.4 OH and 3.4 NH per nm², at site 1", "sort": "cleavage of a back bond", "process": "chemical etching, by neutral molecules or atoms in a vacuum, with no ions, light or solvent", "equation": "(*NH)₂(*O)SiF + HF(g) + HF(g) → (*NH)₂SiF₂ + *OH + HF(g)", "notation": "A star marks an atom that is bound to the rest of the solid, a dot a dangling bond, and (g) one molecule or atom in the gas.", "surface": "amorphous Si₂N₂O with 1.7 NH₂, 3.4 OH and 3.4 NH per nm². On the reacting Si atom, F took the place of OH. The values are those of this slab's site 1 alone, and a glass's other sites can differ widely, even with the same formula.", "molecules": ["HF, hydrogen fluoride"], "series": [{"series": "A molecule breaks one of a surface atom's bonds (the etchant: HF; the surface: amorphous Si₂N₂O with 1.7 NH₂, 3.4 OH and 3.4 NH per nm²; the site: 1; the bond: to *O (a back bond); the atom's end groups: F; the atom's bonds to the solid: 3)", "what_changes": "the proton's relay", "here": "HF"}, {"series": "A molecule breaks one of a surface atom's bonds (the etchant: HF; the proton's relay: HF; the surface: amorphous Si₂N₂O with 1.7 NH₂, 3.4 OH and 3.4 NH per nm²; the site: 1; the atom's end groups: F; the atom's bonds to the solid: 3; the kind of bond: one to the solid)", "what_changes": "the bond", "here": "to *O (a back bond)"}, {"series": "A molecule breaks one of a surface atom's bonds (the etchant: HF; the proton's relay: HF; the surface: amorphous Si₂N₂O with 1.7 NH₂, 3.4 OH and 3.4 NH per nm²; the site: 1; the bond: to *O (a back bond); the atom's bonds to the solid: 3)", "what_changes": "the atom's end groups", "here": "F"}, {"series": "A molecule breaks one of a surface atom's bonds (the etchant: HF; the proton's relay: HF; the atom's end groups: F; the atom's bonds to the solid: 3; the kind of bond: one to the solid)", "what_changes": "the surface and its site, and where an atom has unlike bonds the one that breaks", "here": "amorphous Si₂N₂O with 1.7 NH₂, 3.4 OH and 3.4 NH per nm²; site 1; (*NH)₂(*O)SiF; bond to *O (a back bond)"}, {"series": "A molecule breaks one of a surface atom's bonds (the etchant: HF; the proton's relay: HF; the surface: amorphous Si₂N₂O with 1.7 NH₂, 3.4 OH and 3.4 NH per nm²; the site: 1; the atom's end groups at first: F; the kind of bond: one to the solid; the earlier steps' gas: HF)", "what_changes": "the number of earlier steps on that atom, and where an atom has unlike bonds the one that breaks", "here": "0, (*NH)₂(*O)SiF, bond to *O (a back bond)"}], "method": {"slab": "The slab was cut from a glass that learned NEP potentials quenched from the melt, and that r²SCAN+rVV10 relaxed to zero stress. Its lower part is held, and the cut bonds there are capped with H. The learned PET-MAD-S 1.6 annealed both the glass and the slab's top, and r²SCAN+rVV10 then chose among several forms. For this record DFT relaxed all but the 43 held atoms of the slab's 114 (Si₃₅N₃₈H₂₃O₁₇F), in a periodic cell of 10.92 by 10.79 Å at 90° (1.18 nm²) that is 27.5 Å high. The cell's sides and the held atoms' places were set beforehand, with our DFT code, another plane-wave PAW code.", "dft": "Plane-wave PAW DFT in VASP 6.6.1, with a cutoff of 500 eV, the Γ point alone, Gaussian smearing of 0.01 eV and a dipole correction. Each gas is one molecule in a box, at the same cutoff. The PAW datasets are VASP's F_GW_new, H_GW, N_GW_new, O_GW_new and Si, whose projectors are applied in real space on slabs. Structures were converged on r²SCAN+rVV10's own forces, to 0.03 eV/Å unless a doubt says otherwise, by our optimiser, in which a learned potential only chooses the next point. Each energy is then a single point from a fresh start, with its total moment held at a whole number. Where a closed shell on a slab had orbitals that polarise easily, or a narrow gap, a start with opposed moments was tried too, and a triplet if that won, if the gap was narrow or, in r²SCAN+rVV10, if one atom had filled and empty levels close together. A molecule with a small gap was tried at other total moments. Other methods began from r²SCAN+rVV10's moments, and on a slab kept an open shell's total. The lowest state is given, and that search can miss a lower one. The values in HSE06-D3(BJ), rev-vdW-DF2 and RPBE are such single points on r²SCAN+rVV10's structures, and not those methods' own minima or saddles. RPBE has no dispersion term, so can put a state that dispersion binds, as it does a large adsorbed molecule, far too high. Short launches in RPBE start each run, seed its spins, and print the charges of r²SCAN+rVV10's orbitals, which they then hold still. Their energies and forces, of which VASP can warn, aren't used. HSE06's exact exchange is on VASP's coarser grid (PRECFOCK = Fast), which by an estimate puts about 1% of such cases off by 0.02 to 0.05 eV, or over 10% of a small value.", "search": "Paths were searched with the potential PET-MAD (PET-MAD-S 1.6, learned from r²SCAN without spin), with D3(BJ) added. From 1 choice of reacting atoms it relaxed 175 poses with the bonds half made, tried to climb from 27 of them to saddles, and drove the bonds from 16 other starts, and found 35 paths, repeats included. 5 of the lowest paths were then tried in DFT. Each saddle has a negative curvature in DFT, and was followed down on both sides. A lower path, or another reaction altogether, may exist. Any barrier between the gas and the path's start wasn't searched for in DFT. Beside those counts, a second search from 27 new starts, with another learned potential, offered DFT two further paths. The lowest product was also sought by a second search, from new starts. Adsorbed forms were then sought again, by 353 relaxations on PET-MAD, this time also keeping those in which a proton passes to a base. Some began on the nearby NH₂ groups, which was only tried for hydrogen halides. DFT relaxed 3 of the new forms, which gave the adsorbed complex. ", "zero_point_terms": "They are harmonic, from the vibrations of 13 atoms at and around the reacting bonds, with all the others held. DFT's are from central differences of 0.03 Å, which soften the turning of an X–H, so that a free H₂'s or HF's reads up to about 200i cm⁻¹. "}, "known_errors": ["Where 17 saddles from the same search were set against experiments, mostly for small molecules on silicon and metals, r²SCAN+rVV10's energy from the gas was off by 0.38 eV on average (70% of their mean size), and too low in 16. Against seven measured activation energies of eliminations from silanes, halodisilanes and germanes in the gas, r²SCAN+rVV10 with zero-point terms was off by 0.18 eV on average (8%), and missed our mark on the changes between like reactions (0.28 eV off, or about 100% of their mean size). On those molecules ωB97M-V (7%) and CCSD(T) (5%) met our marks. The highest step of one atom's removal didn't predict the measured activation energies of eight whole etches of Si and SiO₂, and missed our mark. Three of those, all by halogens or their atoms, had a stage for which no path to a stable product was found, and the other five were off by 0.8 eV on average (about 80%). These checks, and any counts of repeated searches, are from calculations in our DFT code, another code. The quickest 26 of 28 steps that were searched afresh in both codes had the same sort of outcome, though in one a search found only a part of the path. Their r²SCAN+rVV10 barriers and other energies differed by a mean 0.018 eV (under 2%), and by at most 0.05 eV but for two reaction energies (0.13 and 0.28 eV), whose searches probably found different products. The other 2 weren't compared.", "In a random 44 steps with a whole barrier, a harder search from another seed moved that by a mean 0.04 eV (3%), and lowered no highest saddle by over 0.05 eV, but in two it found only a barrier 0.3 or 0.5 eV (5 or 48%) higher. Of eight with a partial or stray path, it lowered one by 1.05 eV (75% of those barriers' mean). Of 11 with no barrier, it gave a saddle in one. ", "Energies are electronic ones, extrapolated to no smearing, with no zero-point, thermal or entropy terms and no spin–orbit coupling. They hold for this slab and coverage, and the slab's size wasn't varied for this case.", "A lower adsorbed form may still lie nearby. "], "doubts": ["This is one patch of 1.2 nm² of one glass, whose sites differ from each other and from other patches'. Its top has tetrahedra that share an edge, which may be unusually reactive.", "Some of these results are doubtful; see the notes after them."], "reacting_bonds": {"mechanism_searched": "The reacting Si atom gains F, and the O atom from which it parts gains H. The proton goes by way of a second HF, which takes it and gives up one of its own.", "site_and_mechanism": "by a relay", "bonds_to_form": ["Si82–F115", "F117–H116", "O69–H118"], "bonds_to_break": ["F115–H116", "F117–H118", "Si82–O69"]}, "outcome": "Three saddles were found on the path. On the way other bonds change, and later change back (in intermediate 1, Si76–F115 formed, and N61–Si76 parted). The relay gives its proton to an NH on the reacting atom, which delivers it as the bond parts, so that further N–H bond doesn't last. ", "values": [{"quantity": "barrier, with further reactions", "definition": "The energy of saddle 3 less that of the adsorbed complex. It's the path's largest rise from a minimum to a later saddle. The path itself starts 0.83 eV above the latter, and no barrier between those two was calculated. It isn't that of the equation as written, since other bonds have changed too (in saddle 3, N85–H118 formed).", "eV": {"r²SCAN+rVV10": 1.24, "HSE06-D3(BJ)": 1.42, "rev-vdW-DF2": 1.29, "RPBE": 1.45}, "agreement": "The slab's 3 methods with dispersion span 0.18 eV, or 15% of r²SCAN+rVV10's value.", "zero_point_term_to_add_eV": {"r²SCAN+rVV10": 0.09}}, {"quantity": "saddle's energy from the gas, with further reactions", "definition": "The energy of saddle 3 less that of the reactants apart. It's negative where the saddle lies below the gas's level. It isn't that of the equation as written, since other bonds have changed too (in saddle 3, N85–H118 formed).", "eV": {"r²SCAN+rVV10": -0.54, "HSE06-D3(BJ)": -0.19, "rev-vdW-DF2": -0.4, "RPBE": 0.44}, "agreement": "The slab's 3 methods with dispersion agree on the sign, and span 0.35 eV, or 65% of r²SCAN+rVV10's value. RPBE, without dispersion, has the opposite sign to r²SCAN+rVV10.", "zero_point_term_to_add_eV": {"r²SCAN+rVV10": 0.19}}, {"quantity": "reverse barrier, with further reactions", "definition": "The energy of saddle 3 less that of the path's end. It's the largest such rise on the way back from the path's end. It isn't that of the equation as written, since other bonds have changed too (in saddle 3, N85–H118 formed).", "eV": {"r²SCAN+rVV10": 0.77, "HSE06-D3(BJ)": 0.83, "rev-vdW-DF2": 0.69, "RPBE": 0.85}, "agreement": "The slab's 3 methods with dispersion span 0.14 eV, or 18% of r²SCAN+rVV10's value.", "zero_point_term_to_add_eV": {"r²SCAN+rVV10": 0.03}}, {"quantity": "adsorption energy", "definition": "The energy of the adsorbed complex less that of the reactants apart. It's negative where the gas binds, before it reacts. Only places near the reacting sites were searched.", "eV": {"r²SCAN+rVV10": -1.78, "HSE06-D3(BJ)": -1.61, "rev-vdW-DF2": -1.69, "RPBE": -1.01}, "agreement": "The slab's 3 methods with dispersion agree on the sign, and span 0.17 eV, or 10% of r²SCAN+rVV10's value. RPBE, without dispersion, has the same sign as r²SCAN+rVV10.", "zero_point_term_to_add_eV": {"r²SCAN+rVV10": 0.1}}, {"quantity": "reaction energy", "definition": "The energy of the products apart less that of the reactants apart. It's negative where the step releases energy. The surface after was relaxed from this path's end, and may not be in its lowest form.", "eV": {"r²SCAN+rVV10": -0.73, "HSE06-D3(BJ)": -0.6, "rev-vdW-DF2": -0.64, "RPBE": -0.43}, "agreement": "The slab's 3 methods with dispersion agree on the sign, and span 0.13 eV, or 18% of r²SCAN+rVV10's value. RPBE, without dispersion, has the same sign as r²SCAN+rVV10.", "zero_point_term_to_add_eV": {"r²SCAN+rVV10": 0.08}}, {"quantity": "reaction energy to the lowest product found", "definition": "The same equation's energy, to the lowest product of a separate search over sites and conformers, which a learned potential proposed and DFT relaxed. No path to that product is given. This case's series take this value. Its route or site: by a relay. In it O69 is bonded to H118 and Si64; Si82 is bonded to F114, F115, N81 and N85; F115 is bonded to Si82; H118 is bonded to O69.", "eV": {"r²SCAN+rVV10": -0.85, "HSE06-D3(BJ)": -0.71, "rev-vdW-DF2": -0.74, "RPBE": -0.55}, "agreement": "The slab's 3 methods with dispersion agree on the sign, and span 0.14 eV, or 16% of r²SCAN+rVV10's value. RPBE, without dispersion, has the same sign as r²SCAN+rVV10."}, {"quantity": "reaction energy before anything leaves", "definition": "The energy of the path's end less that of the reactants apart.", "eV": {"r²SCAN+rVV10": -1.31, "HSE06-D3(BJ)": -1.02, "rev-vdW-DF2": -1.09, "RPBE": -0.42}, "agreement": "The slab's 3 methods with dispersion agree on the sign, and span 0.29 eV, or 22% of r²SCAN+rVV10's value. RPBE, without dispersion, has the same sign as r²SCAN+rVV10.", "zero_point_term_to_add_eV": {"r²SCAN+rVV10": 0.16}}, {"quantity": "desorption energy of what leaves", "definition": "The energy of the products apart less that of the path's end. It includes the surface's relaxation afterwards, and no barrier to it was searched for.", "eV": {"r²SCAN+rVV10": 0.57, "HSE06-D3(BJ)": 0.42, "rev-vdW-DF2": 0.46, "RPBE": -0.02}, "agreement": "The slab's 3 methods with dispersion agree on the sign, and span 0.15 eV, or 26% of r²SCAN+rVV10's value.", "zero_point_term_to_add_eV": {"r²SCAN+rVV10": -0.08}}], "notes": ["Where two minima follow each other on the path, the saddle between them wasn't located. They can differ in conformation or in bonding.", "No saddle was located between intermediate 1 and intermediate 2. But a chain of 23 DFT points joins them, in steps of at most 0.45 Å for an atom and 0.15 Å for a bond, and in r²SCAN+rVV10 its top lies at -0.77 eV, against -0.54 eV for saddle 3.", "No saddle was located between intermediate 3 and intermediate 4. But a chain of 24 DFT points joins them, in steps of at most 0.45 Å for an atom and 0.15 Å for a bond, and in r²SCAN+rVV10 its top lies at -0.65 eV, against -0.54 eV for saddle 3.", "No rate is given, since the barrier or the vibrations that were calculated don't support one."], "states": {"about": "All of these are r²SCAN+rVV10's, unless a key names another method. An atom's number is its place in the cell, and a bonded neighbour is any atom within about 1.3 times the sum of the covalent radii, which at a saddle can be a mere contact. Energies count from the surface before the step, with any arriving gas far away. An imaginary wavenumber is from DFT's curvature along a direction that the optimiser's model gave, so its size is roughly a lower limit. Stiff vibrations are the harmonic ones above 1300 cm⁻¹, of the atoms around the reacting bonds alone. A slab's gap and edges are those of the whole thin slab at its k-points, surface states and underside included, so they aren't the material's own. Where a molecule has no bound empty level, its LUMO is a state of its box. The dipole is the whole cell's, and is positive where its positive end is on top. Bader's charges are from VASP's smooth valence density, in basins that critic2 found, and in tests lay up to 0.23 e from those of our DFT code (about 6% of Si's, and 10% of H's). ", "in_order": [{"state": "the surface before the step", "is": "a minimum", "lengths_Å": {"Si82–O69": 1.64}, "stiff_vibrations_per_cm": [3521, 3565], "bonded_neighbours_Å": {"O69": "Si64 1.62, Si82 1.64", "Si82": "F114 1.59, O69 1.64, N85 1.69, N81 1.71"}, "bader_charges_e": {"O69": -1.63, "Si82": 3.18}, "gap_eV": {"r²SCAN+rVV10": 4.44, "HSE06-D3(BJ)": 5.19}, "band_edges_from_the_vacuum_eV": {"r²SCAN+rVV10": {"highest_filled": -5.53, "lowest_empty": -1.09}, "HSE06-D3(BJ)": {"highest_filled": -6.2, "lowest_empty": -1.02}}, "dipole_e_Å": -0.07, "angles_deg": {"Si82–O69–Si64": 124}}, {"state": "the first arriving gas", "is": "a molecule of HF", "lengths_Å": {"F115–H116": 0.92}, "stiff_vibrations_per_cm": [4055], "bonded_neighbours_Å": {"F115": "H116 0.92", "H116": "F115 0.92"}, "bader_charges_e": {"F115": -0.77, "H116": 0.77}, "homo_lumo_gap_eV": {"r²SCAN+rVV10": 9.72, "HSE06-D3(BJ)": 10.73}}, {"state": "the second arriving gas", "is": "a molecule of HF", "lengths_Å": {"F117–H118": 0.92}, "stiff_vibrations_per_cm": [4055], "bonded_neighbours_Å": {"F117": "H118 0.92", "H118": "F117 0.92"}, "bader_charges_e": {"F117": -0.77, "H118": 0.77}, "homo_lumo_gap_eV": {"r²SCAN+rVV10": 9.72, "HSE06-D3(BJ)": 10.73}}, {"state": "the adsorbed complex", "is": "a minimum off the path, the lowest that was found with the gas whole, which may lie at another site", "energy_eV": -1.78, "lengths_Å": {"F117–H116": 3.19, "F115–H116": 1.17, "F117–H118": 1.0, "H116–N111": 1.26, "H118–N106": 1.56}, "stiff_vibrations_per_cm": [1359, 1421, 2593, 3519, 3577], "bonded_neighbours_Å": {"N106": "H108 1.02, H107 1.02, Si76 1.72", "N111": "H113 1.02, H112 1.03, H116 1.26, Si84 1.77", "F115": "H116 1.17", "H116": "F115 1.17, N111 1.26", "F117": "H118 1.00", "H118": "F117 1.00"}, "bader_charges_e": {"N106": -1.69, "N111": -1.61, "F115": -0.79, "H116": 0.64, "F117": -0.81, "H118": 0.72, "sum over the atoms from the gas": -0.25}, "gap_eV": {"r²SCAN+rVV10": 4.49, "HSE06-D3(BJ)": 5.27}, "dipole_e_Å": -0.43, "other_bonds_since_the_reactants": "N111–H116 formed"}, {"state": "the path's start", "is": "a minimum", "energy_eV": -0.95, "lengths_Å": {"Si82–F115": 3.91, "F117–H116": 1.48, "O69–H118": 3.21, "F115–H116": 0.97, "F117–H118": 1.09, "Si82–O69": 1.63}, "other_bonds_since_the_reactants": "N85–H118 formed"}, {"state": "saddle 1", "is": "a saddle", "energy_eV": -0.86, "lengths_Å": {"Si82–F115": 4.01, "F117–H116": 1.16, "O69–H118": 2.86, "F115–H116": 1.12, "F117–H118": 1.52, "Si82–O69": 1.62}, "angles_deg": {"H116–F115–Si82": 59, "O69–Si82–F115": 67, "F115–H116–F117": 178, "H118–F117–H116": 114, "F117–H118–O69": 116, "Si82–O69–H118": 54}, "stiff_vibrations_per_cm": [1492, 1640, 2726, 3398, 3529], "bonded_neighbours_Å": {"O69": "Si82 1.62, Si64 1.64", "Si82": "F114 1.57, O69 1.62, N81 1.69, N85 1.77", "F115": "H116 1.12, Si76 2.24", "H116": "F115 1.12, F117 1.16", "F117": "H116 1.16", "H118": "N85 1.07"}, "bader_charges_e": {"O69": -1.63, "Si82": 3.18, "F115": -0.82, "H116": 0.75, "F117": -0.79, "H118": 0.59}, "gap_eV": {"r²SCAN+rVV10": 4.48, "HSE06-D3(BJ)": 5.26}, "dipole_e_Å": -0.33, "other_bonds_since_the_reactants": "Si76–F115 and N85–H118 formed"}, {"state": "intermediate 1", "is": "a minimum", "energy_eV": -1.46, "lengths_Å": {"Si82–F115": 3.46, "F117–H116": 0.94, "O69–H118": 2.58, "F115–H116": 1.67, "F117–H118": 2.58, "Si82–O69": 1.62}, "other_bonds_since_the_reactants": "Si76–F115 and N85–H118 formed, and N61–Si76 parted"}, {"state": "intermediate 2", "is": "a minimum", "energy_eV": -0.83, "lengths_Å": {"Si82–F115": 3.19, "F117–H116": 1.22, "O69–H118": 2.52, "F115–H116": 1.08, "F117–H118": 2.84, "Si82–O69": 1.62}, "other_bonds_since_the_reactants": "N85–H118 formed"}, {"state": "saddle 2", "is": "a saddle", "energy_eV": -0.71, "lengths_Å": {"Si82–F115": 2.31, "F117–H116": 1.06, "O69–H118": 2.6, "F115–H116": 1.25, "F117–H118": 2.78, "Si82–O69": 1.63}, "angles_deg": {"H116–F115–Si82": 131, "O69–Si82–F115": 81, "F115–H116–F117": 177, "H118–F117–H116": 51, "F117–H118–O69": 118, "Si82–O69–H118": 61}, "stiff_vibrations_per_cm": [1592, 1895, 2860, 3452, 3562], "bonded_neighbours_Å": {"O69": "Si64 1.62, Si82 1.63", "Si82": "F114 1.58, O69 1.63, N81 1.73, N85 1.79", "F115": "H116 1.25", "H116": "F117 1.06, F115 1.25", "F117": "H116 1.06", "H118": "N85 1.05"}, "bader_charges_e": {"O69": -1.62, "Si82": 3.19, "F115": -0.82, "H116": 0.74, "F117": -0.82, "H118": 0.56}, "gap_eV": {"r²SCAN+rVV10": 4.48, "HSE06-D3(BJ)": 5.27}, "dipole_e_Å": -0.37, "other_bonds_since_the_reactants": "N85–H118 formed"}, {"state": "intermediate 3", "is": "a minimum", "energy_eV": -0.89, "lengths_Å": {"Si82–F115": 1.79, "F117–H116": 0.96, "O69–H118": 2.72, "F115–H116": 1.51, "F117–H118": 2.71, "Si82–O69": 1.67}, "other_bonds_since_the_reactants": "N85–H118 formed"}, {"state": "intermediate 4", "is": "a minimum", "energy_eV": -0.81, "lengths_Å": {"Si82–F115": 1.64, "F117–H116": 0.95, "O69–H118": 2.34, "F115–H116": 3.26, "F117–H118": 2.53, "Si82–O69": 1.74}, "other_bonds_since_the_reactants": "N85–H118 formed"}, {"state": "saddle 3", "is": "a saddle", "energy_eV": -0.54, "lengths_Å": {"Si82–F115": 1.57, "F117–H116": 1.02, "O69–H118": 2.1, "F115–H116": 2.53, "F117–H118": 2.18, "Si82–O69": 2.5}, "angles_deg": {"H116–F115–Si82": 82, "O69–Si82–F115": 80, "F115–H116–F117": 92, "H118–F117–H116": 58, "F117–H118–O69": 70, "Si82–O69–H118": 63}, "stiff_vibrations_per_cm": [1307, 1528, 2324, 3228, 3430, 3486], "bonded_neighbours_Å": {"O69": "Si64 1.59", "Si82": "F115 1.57, F114 1.61, N81 1.68, N85 1.81", "F115": "Si82 1.57", "H116": "F117 1.02", "F117": "H116 1.02", "H118": "N85 1.03"}, "bader_charges_e": {"O69": -1.53, "Si82": 3.18, "F115": -0.84, "H116": 0.72, "F117": -0.81, "H118": 0.57}, "gap_eV": {"r²SCAN+rVV10": 4.4, "HSE06-D3(BJ)": 5.14}, "dipole_e_Å": -0.2, "other_bonds_since_the_reactants": "N85–H118 formed"}, {"state": "the path's end", "is": "a minimum", "energy_eV": -1.31, "lengths_Å": {"Si82–F115": 1.58, "F117–H116": 0.95, "O69–H118": 1.0, "F115–H116": 3.18, "F117–H118": 2.66, "Si82–O69": 3.41}, "stiff_vibrations_per_cm": [3018, 3433, 3496, 3509], "bonded_neighbours_Å": {"O69": "H118 1.00, Si64 1.61", "Si82": "F115 1.58, F114 1.59, N81 1.68, N85 1.71", "F115": "Si82 1.58", "H116": "F117 0.95", "F117": "H116 0.95", "H118": "O69 1.00"}, "bader_charges_e": {"O69": -1.5, "Si82": 3.19, "F115": -0.84, "H116": 0.78, "F117": -0.82, "H118": 0.66}, "gap_eV": {"r²SCAN+rVV10": 4.48, "HSE06-D3(BJ)": 5.28}, "dipole_e_Å": -0.28}, {"state": "the surface after the step", "is": "a minimum", "lengths_Å": {"Si82–F115": 1.58, "O69–H118": 0.98, "Si82–O69": 3.41}, "stiff_vibrations_per_cm": [3253, 3509, 3514], "bonded_neighbours_Å": {"O69": "H118 0.98, Si64 1.59", "Si82": "F115 1.58, F114 1.59, N81 1.69, N85 1.70", "F115": "Si82 1.58", "H118": "O69 0.98"}, "bader_charges_e": {"O69": -1.5, "Si82": 3.19, "F115": -0.85, "H118": 0.66}, "gap_eV": {"r²SCAN+rVV10": 4.38, "HSE06-D3(BJ)": 5.11}, "band_edges_from_the_vacuum_eV": {"r²SCAN+rVV10": {"highest_filled": -5.65, "lowest_empty": -1.27}, "HSE06-D3(BJ)": {"highest_filled": -6.33, "lowest_empty": -1.21}}, "dipole_e_Å": -0.14}, {"state": "the leaving gas", "is": "a molecule of HF", "lengths_Å": {"F117–H116": 0.92}, "stiff_vibrations_per_cm": [4051], "bonded_neighbours_Å": {"H116": "F117 0.92", "F117": "H116 0.92"}, "bader_charges_e": {"H116": 0.77, "F117": -0.77}, "homo_lumo_gap_eV": {"r²SCAN+rVV10": 9.71, "HSE06-D3(BJ)": 10.73}}]}, "structures": {"about": "Positions in Å of the reacting groups and the atoms that hold them, with the vacuum along +z. The minima and saddles are r²SCAN+rVV10's. The slab is periodic in its plane, so two bonded atoms may be printed a cell apart.", "the path's start": "Si64 3.70 3.38 13.62; O69 3.17 4.82 14.18; Si76 7.68 5.07 14.98; N81 0.52 4.54 15.15; Si82 2.14 4.94 15.44; N85 2.16 6.61 15.92; F114 2.64 4.11 16.69; F115 5.64 5.12 17.17; H116 5.01 5.84 17.30; F117 4.05 6.96 17.39; H118 3.25 6.83 16.68", "saddle 1": "Si64 3.70 3.37 13.61; O69 3.15 4.81 14.17; Si76 7.59 5.10 15.04; N81 0.49 4.54 15.15; Si82 2.12 4.87 15.42; N85 2.18 6.58 15.89; F114 2.61 4.07 16.68; F115 5.95 5.23 16.56; H116 5.18 5.97 16.88; F117 4.36 6.72 17.20; H118 3.16 6.76 16.26", "saddle 2": "Si64 3.66 3.35 13.56; O69 3.12 4.78 14.07; Si76 7.66 5.03 14.96; N81 0.65 4.63 15.15; Si82 2.32 4.91 15.49; N85 2.44 6.68 15.73; F114 2.43 4.01 16.79; F115 4.48 5.19 16.25; H116 5.01 6.11 16.92; F117 5.41 6.93 17.46; H118 3.44 6.94 15.50", "saddle 3": "Si64 3.69 3.46 13.67; O69 3.34 4.89 14.27; Si76 7.64 5.06 14.93; N81 0.41 4.56 15.19; Si82 1.71 5.01 16.15; N85 2.37 6.65 15.79; F114 1.07 5.45 17.57; F115 2.63 3.83 16.65; H116 4.36 5.09 15.29; F117 4.91 5.30 16.11; H118 3.34 6.63 15.42", "the path's end": "Si64 3.75 3.44 13.63; O69 3.67 5.01 13.96; Si76 7.63 5.10 14.95; N81 0.23 4.54 15.26; Si82 1.30 5.16 16.41; N85 2.20 6.40 15.66; F114 0.51 5.64 17.70; F115 2.28 4.05 16.95; H116 4.71 5.35 15.37; F117 4.97 5.45 16.28; H118 2.98 5.46 14.52"}, "notes_on_the_results": {"doubts": ["The path's start lies 0.83 eV above the adsorbed complex. No path up to it was converged, so a higher saddle may lie there.", "By saddle 1, N85–H118 formed too. The equation doesn't show that, and the energies include it.", "By intermediate 1, N61–Si76 parted too. The equation doesn't show that, and the energies include it."]}, "run_times": ["r²SCAN+rVV10 relaxation in VASP, with the learned potential PET-MAD choosing the steps (114 atoms): 455 s on 16 vCPUs (AMD EPYC).", "r²SCAN+rVV10 single point in VASP, after a rough start in RPBE, 38 runs (114 to 118 atoms): 174 to 470 s each on 32 vCPUs (AMD EPYC, Intel Xeon).", "search for the lowest product with the learned potential PET-MAD and D3(BJ), 2 runs (116 to 118 atoms): 423 to 780 s each on 16 vCPUs (AMD EPYC, Intel Xeon).", "search for the step's paths with the learned potential PET-MAD and D3(BJ) (118 atoms): 6,565 s on 16 vCPUs (AMD EPYC).", "starts for a second search with the learned potential PET-MAD and D3(BJ) (118 atoms): 550 s on 8 vCPUs (AMD EPYC).", "searches for saddles and their ends with a learned potential, and not DFT (118 atoms): 84 s on one shared H100.", "single points on a second search's paths with the learned potential PET-MAD and D3(BJ) (118 atoms): 230 s on 4 vCPUs (AMD EPYC).", "r²SCAN+rVV10 relaxation in VASP, with the learned potential PET-MAD choosing the steps, 29 runs (114 to 118 atoms): 139 to 889 s each on 32 vCPUs (AMD EPYC, Intel Xeon).", "r²SCAN+rVV10 relaxation of a molecule in VASP, with the learned potential PET-MAD choosing the steps, 3 runs (2 atoms): 62 to 112 s each on 8 vCPUs (AMD EPYC, Intel Xeon).", "r²SCAN+rVV10 single point of a molecule in VASP, after a rough start in RPBE, 3 runs (2 atoms): 92 to 100 s each on 8 vCPUs (AMD EPYC, Intel Xeon).", "r²SCAN+rVV10 search for saddles and their ends in VASP, with the learned potential PET-MAD choosing the steps (118 atoms): 5,037 s on 32 vCPUs (AMD EPYC).", "first guesses at the step's saddles with the learned potential PET-MAD and D3(BJ) (116 atoms): 515 s on 16 vCPUs (AMD EPYC).", "relaxations with a learned potential, and not DFT (116 atoms): 62 s on one shared H100.", "checks of the proposed structures with the learned potential PET-MAD and D3(BJ) (116 atoms): 34 s on 8 vCPUs (AMD EPYC).", "rev-vdW-DF2 single point of a molecule in VASP, after a rough start in RPBE, 3 runs (2 atoms): 24 to 34 s each on 8 vCPUs (AMD EPYC, Intel Xeon).", "RPBE single point of a molecule in VASP, after a rough start in RPBE, 3 runs (2 atoms): 13 to 20 s each on 8 vCPUs (AMD EPYC, Intel Xeon).", "HSE06-D3(BJ) single point of a molecule in VASP, after a rough start in RPBE, 3 runs (2 atoms): 20 to 30 s each on 8 vCPUs (AMD EPYC, Intel Xeon).", "rev-vdW-DF2 single point in VASP, after a rough start in RPBE, 15 runs (114 to 118 atoms): 130 to 227 s each on 16 vCPUs (AMD EPYC, Intel Xeon).", "RPBE single point in VASP, after a rough start in RPBE, 15 runs (114 to 118 atoms): 112 to 162 s each on 16 vCPUs (AMD EPYC, Intel Xeon).", "HSE06-D3(BJ) single point in VASP, after a rough start in RPBE, 15 runs (114 to 118 atoms): 235 to 527 s each on 32 vCPUs (AMD EPYC, Intel Xeon).", "r²SCAN+rVV10 force constants by finite differences in VASP, 16 runs (114 to 118 atoms): 2,079 to 6,322 s each on 32 vCPUs (AMD EPYC, Intel Xeon).", "r²SCAN+rVV10 force constants by finite differences in VASP, 3 runs (2 atoms): 193 to 263 s each on 8 vCPUs (AMD EPYC, Intel Xeon).", "search for adsorbed complexes with the learned potential PET-MAD and D3(BJ), 6 runs (118 atoms): 647 to 1,105 s each on 16 vCPUs (AMD EPYC, Intel Xeon).", "r²SCAN+rVV10 search for a saddle and its ends in VASP, with the learned potential PET-MAD choosing the steps, 3 runs (118 atoms): 745 to 2,620 s each on 32 vCPUs (AMD EPYC, Intel Xeon).", "r²SCAN+rVV10 chain of points between two minima in VASP, with the learned potential PET-MAD choosing the steps, 2 runs (118 atoms): 1,477 to 2,301 s each on 32 vCPUs (AMD EPYC)."]}